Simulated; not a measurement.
{"formula": "Sc4RuPd3", "space_group": "P4/mmm", "property": "electron–phonon coupling and superconductivity", "method": {"name": "Harmonic phonons and their coupling to the electrons by linear response in r²SCAN, without spin–orbit coupling, and then the isotropic Eliashberg equations, with an assumed μ* of 0.13, the conventional value (arXiv:cond-mat/9604124), which we take at the phonons' root mean square energy", "program": "dft", "known_error": "In our tests on 39 superconductors it gave 0.3 to 5.5 times the measured transition temperature, and typically 1.3 times, on 20 its λ was typically 1.5 times the value inferred from experiment, and a few metals that hardly superconduct, or don't, got transitions of up to 12 K."}, "notes": ["The mesh of phonons stands for a supercell 13 Å wide. The electrons' smearing of 0.4 eV, with which the phonons were calculated, can hide a weak charge-density wave. For the sums over the Fermi surface, the phonons and their coupling were interpolated onto a much denser mesh.", "A transition temperature of zero means that none was found down to 0.1 K."], "caution": "Some of these results are doubtful; see the notes after them.", "structure": {"cell": {"a": 3.256, "c": 13.159}, "sites": [["Sc", "2g", 0, 0, 0.1164], ["Sc", "2g", 0, 0, 0.3732], ["Ru", "1c", 0.5, 0.5, 0], ["Pd", "1d", 0.5, 0.5, 0.5], ["Pd", "2h", 0.5, 0.5, 0.2484]], "relaxed_in": "r²SCAN", "starting_structure": "a calculated one from the Alexandria database"}, "values": {"electron_phonon_coupling_lambda": 0.22, "lambda_by_the_element_that_moves": {"Sc": 0.08, "Ru": 0.02, "Pd": 0.12}, "three_lowest_branches_share_of_lambda_percent": 34, "most_strongly_coupled_share_of_the_zone_that_gives_half_of_lambda_percent": 39, "superconducting_temperature_K": 0.0, "superconducting_temperature_at_other_mu_star_K": {"0.10": 0, "0.16": 0}, "superconducting_temperature_anisotropic_K": 0.0, "sommerfeld_coefficient_with_phonon_enhancement_mJ_per_K2_per_mol_of_formula_units": 10, "states_of_both_spins_at_fermi_level_per_eV_per_atom": 0.45, "plasma_energy_eV": 5.5, "root_mean_square_fermi_speed_1e6_m_per_s": 0.66, "coupling_weighted_logarithmic_mean_phonon_energy_meV": 13, "coupling_weighted_root_mean_square_phonon_energy_meV": 17, "lambda_times_mean_square_phonon_energy_meV2": 65, "phonon_energy_below_which_half_of_lambda_lies_meV": 11, "highest_phonon_energy_meV": 38}, "ground_state": {"method": "r²SCAN", "program": "dft", "energy_above_hull_meV_per_atom": 6, "magnetic_order": "none"}, "notes_on_the_results": {"notes": ["With an eighth of the points on the mesh for the Fermi surface, λ comes out 1% higher. The full mesh's density of states is within 3% of the converged one. The phonons' own mesh wasn't refined. At q = (0, 0, 0.5), q = (0.5, 0, 0.5) and q = (0.5, 0.5, 0.5) in the reciprocal axes of the cell that is given, where a distortion would double the primitive cell, the phonons are merely interpolated, so an instability there could be missed."]}, "run_times": {"this_property": ["r²SCAN single point, 2 runs (8 atoms): 8 s (64 k-points) and 25 s (676 k-points) on 4 vCPUs (Intel Xeon).", "r²SCAN relaxation (8 atoms, 256 k-points, 2 steps): 17 s on 4 vCPUs (Intel Xeon).", "r²SCAN DFPT electron–phonon coupling with its ground state, Boltzmann resistivity and Eliashberg equations (8 atoms, 432 k-points, 16-point q-mesh, 8,192-point fine k- and q-mesh): 16 min on 60 vCPUs (Intel Xeon).", "Together these used 16 vCPU-hours."]}}